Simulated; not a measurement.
{"formula": "RbBaCrH6", "space_group": "F-43m", "property": "effective masses", "method": {"name": "r²SCAN without spin–orbit coupling or phonons, as the bare bands' conductivity masses, averaged over each edge's carriers at 300 K", "program": "The DFT code and BoltzTraP2 26.3.1", "known_error": "We have no test on magnets or on bands as narrow as its holes', whose masses depend strongly on the functional, and whose real carriers often hop as small polarons."}, "notes": ["The distance to the next band is the least at one k-point, among the states within 0.1 eV of the edge.", "The masses are averaged over magnetic domains.", "Spin–orbit coupling splits a degenerate valence top, and in our tests on nine cubic crystals made the holes' density-of-states mass 1.8 times lighter.", "The moments are held in their order, which a real crystal may have lost at 300 K. Another order, even of nearly the same energy, can halve or double a heavy mass.", "Values are capped at 50 mₑ. A heavier mass is only rough, and the interpolation's noise can make it far too light.", "The remaining notes are on the crystal's structure and ground state.", "r²SCAN can choose the wrong magnetic order, or give one to a crystal that really has none."], "caution": "The crystal's structure or ground state is in some doubt; see the notes after the results.", "values": {"electron_mass_mₑ": 1.5, "electron_density_of_states_mass_mₑ": 1.8, "effective_density_of_conduction_states_at_300_K_per_cm3": 6.3e+19, "distance_to_the_next_conduction_band_of_its_spin_eV": 0.09, "hole_mass_mₑ": "over 50", "hole_density_of_states_mass_mₑ": 36, "effective_density_of_valence_states_at_300_K_per_cm3": 5.4e+21, "distance_to_the_next_valence_band_of_its_spin_eV": 0.0}, "structure": {"cell": {"a": 8.179}, "sites": [["Rb", "4a", 0, 0, 0], ["Ba", "4b", 0.5, 0.5, 0.5], ["Cr", "4c", 0.25, 0.25, 0.25], ["H", "24g", 0.0379, 0.25, 0.25]], "relaxed_in": "r²SCAN", "starting_structure": "a calculated one, made by putting other elements into a structure from the Materials Project or the Crystallography Open Database and relaxing it with the learned potential PET-OMat"}, "ground_state": {"method": "r²SCAN", "program": "dft", "energy_above_hull_meV_per_atom": 0, "magnetic_order": "antiferromagnetic"}, "notes_on_the_results": {"notes": ["Holes: 78 mₑ in all directions. Their density-of-states mass, with all bands and valleys, is 35.7 mₑ. Two bands of one spin meet at the edge, to within 5 meV.", "The magnetic cell is twice as large as the crystal's primitive cell. That folds the bands, so the next band can be the same one, brought from another wavevector.", "The remaining notes are on the crystal's structure and ground state.", "Without a U, the gap in r²SCAN of a compound with moments on an open d shell can be several times too narrow."]}, "run_times": {"this_property": ["r²SCAN single point with band energies, 5 runs (18 atoms, 216 k-points, spin-polarised): from 19 s (bands at 63 k-points) to 52 s (bands at 320 k-points) on 16 vCPUs (Intel Xeon), summing to 2.9 min.", "BoltzTraP2, band interpolation and Boltzmann transport (18 atoms, 14 bands, 209 irreducible k-points): 5 s on 4 vCPUs (Intel Xeon).", "Together these used 47 vCPU-minutes."]}}